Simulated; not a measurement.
{"formula": "Zr3AuC", "space_group": "Cmcm", "property": "optical response and colour of a metal", "method": {"name": "r²SCAN", "program": "dft", "known_error": "In our tests on 21 metals, its reflectance near 633 nm missed the measured one by 4 percentage points in the median, but by 19 to 28 in copper, TiN and AuAl₂, and in an earlier test by 38 in VN."}, "notes": ["The spectrum is that of independent particles, without local fields or spin–orbit coupling. The free electrons' damping isn't calculated, but taken as 0.1 eV. The transitions between bands are smeared by 0.1 eV, and their lifetimes, which would smooth peaks and dips, are left out.", "A reflectance is a flat surface's at normal incidence, and the colour is that of its mirror reflection in daylight. They and ε are means over polarisations. The film is free-standing and has that mean ε, and the sunlight is AM1.5G. The sphere is far smaller than the wavelength, and a value for a range is a mean over photon energy. The dip is the lowest clear local minimum from 390 to 750 nm, and its place is only rough.", "r²SCAN puts the filled d bands of Au too high, so any transitions from them begin too low, in a true metal by some tenths of an eV.", "The lowest plasmon is taken as the first energy at which ε₁ rises through zero with an ε₂ under 2, or under 5 if that zero is sharp. The strongest peak of energy loss can lie far higher. Over 8 eV ε₁ often grazes zero, so the plasmon can be many eV wide, and another zero could have counted. Its energy hasn't been tested against measurement."], "values": {"unscreened_plasma_energy_of_free_electrons_eV": 3.01, "least_unscreened_plasma_energy_over_polarisations_eV": 2.46, "polarisation_of_plasmon_and_onset": "along a", "lowest_plasmon_eV": 15.1, "interband_onset_eV": null, "reflectance_percent": {"450 nm": 37, "550 nm": 51, "633 nm": 55, "650 nm": 55}, "permittivity_at_633_nm": {"ε1": -2.4, "ε2": 17}, "dip_in_reflectance": {"wavelength_nm": 390, "reflectance_percent": 36}, "interband_ε2": {"0.5 eV": 47, "0.75 eV": 37, "1 eV": 31, "1.25 eV": 32, "1.5 eV": 26, "2 eV": 17, "3 eV": 9.8, "5 eV": 8.5}, "plasmonic_quality_−ε1/ε2_at_633_nm": 0.14, "colour_CIELAB": {"L*": 76, "a*": 0, "b*": 14, "C*": 14}, "sunlight_absorbed_by_an_opaque_piece_percent": 46, "daylight_through_a_10_nm_film_percent": 33, "width_of_hyperbolic_range_eV": 0.0, "absorption_of_a_small_sphere_in_water_um2_per_um3": {"400 to 700 nm": 19, "700 to 1350 nm": 5.1}, "mean_interband_ε2_from_800_to_2500_nm": 34}, "structure": {"cell": {"a": 3.395, "b": 11.755, "c": 9.096}, "sites": [["Zr", "4c", 0, 0.051, 0.25], ["Zr", "8f", 0, 0.3741, 0.0529], ["Au", "4c", 0, 0.7491, 0.25], ["C", "4a", 0, 0, 0]], "relaxed_in": "r²SCAN", "starting_structure": "a calculated one from the Open Quantum Materials Database"}, "ground_state": {"method": "r²SCAN", "program": "dft", "energy_above_hull_meV_per_atom": 0, "magnetic_order": "none"}, "notes_on_the_results": {"notes": ["The free electrons' plasma energy is 3.01 eV (3.4 along a, 2.5 along b and 3.1 along c). The plasmon is given for light polarised along a, where the crystal conducts best. That polarisation's ε₁ first rises through zero at 0.92 eV, but with an ε₂ of 33 that is too damped to count as a plasmon. The lowest zero that is sharp, or has little loss, is the plasmon at 15.10 eV.", "For light polarised along a, the ε₂ of the transitions between bands is already over 1 at 0.3 eV, the lowest energy that is looked at, so no onset is given. A clear window, in which it stays under 1 just above the plasmon, is looked for only where the plasmon lies under 5 eV.", "At 633 nm, by axis, ε is −4.3 + 16i along a, 0.16 + 18i along b and −3.2 + 18i along c. Depending on the polarisation, it reflects 56% along a, 52% along b and 56% along c, a contrast of 4 points.", "The absorption of a small sphere of it in water has no strong, clear peak between 0.5 and 5 eV, but rises to 47 μm² per μm³ by 5 eV. The sphere's plasmon needs ε₁ near −3.5 and a small ε₂.", "From 5.30 eV to 6.20 eV, ε₁ is negative for one polarisation and positive for another, and that is the widest of several such stretches. But to count as hyperbolic it has to be larger in size than ε₂ in both, and no such range is 0.05 eV wide. Within that stretch it comes nearest at 5.88 eV, where ε is −2.3 + 7.4i along a, 0.40 + 10i along b and 2.9 + 9.3i along c."]}, "run_times": {"this_property": ["r²SCAN single point with independent-particle optics (10 atoms, 432 k-points, 84 empty bands): 28 min on 4 vCPUs (AMD EPYC)."]}}